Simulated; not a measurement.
{"formula": "ScN", "space_group": "Fm-3m", "property": "elastic stiffness", "method": {"name": "r²SCAN, from the stresses under strains of about 1% with the atoms relaxed, at 0 K", "program": "dft", "known_error": "In our tests of r²SCAN on semiconductors and insulators without moments, the bulk modulus was typically 6% from the measured one (167 crystals), and the shear modulus 4%, mostly too high (57)."}, "notes": ["The constants are the independent ones, in Voigt's notation.", "The first three moduli are a polycrystal's, as Hill's means of Reuss's and Voigt's bounds, and they give the sound speeds and the Debye temperature. The hydrostatic bulk modulus is a single crystal's, in the limit of zero pressure. The minimum conductivity is Cahill's estimate of what vibrations alone would carry in the same solid fully disordered, at high temperature, and isn't the crystal's.", "An elastically stable crystal can still have unstable vibrations."], "caution": "The crystal's structure or ground state is in some doubt; see the notes after the results.", "structure": {"cell": {"a": 4.498}, "sites": [["Sc", "4a", 0, 0, 0], ["N", "4b", 0.5, 0.5, 0.5]], "relaxed_in": "r²SCAN", "starting_structure": "a measured one from the Crystallography Open Database"}, "values": {"bulk_modulus_GPa": 213, "shear_modulus_GPa": 169, "young_modulus_GPa": 401, "poisson_ratio": 0.19, "elastically_stable": true, "elastic_constants_GPa": {"C11": 417, "C12": 111, "C44": 180}, "density_g_per_cm3": 4.3, "hydrostatic_bulk_modulus_GPa": 213, "bulk_modulus_bounds_GPa": [213, 213], "shear_modulus_bounds_GPa": [168, 169], "universal_anisotropy_index": 0.03, "bulk_over_shear_modulus": 1.26, "young_moduli_along_x_y_z_GPa": [370, 370, 370], "linear_compressibilities_along_x_y_z_per_TPa": [1.56, 1.56, 1.56], "longitudinal_sound_speed_km_per_s": 10.1, "transverse_sound_speed_km_per_s": 6.26, "mean_sound_speed_km_per_s": 6.91, "debye_temperature_K": 914, "minimum_lattice_thermal_conductivity_W_per_m_K": 2.5}, "measured": ["Measured: Debye temperature 721 K.", "Measured: bulk modulus 221 GPa (powder, synchrotron XRD in a diamond anvil cell to 53.9 GPa).", "Measured: density 4.21 g/cm³ (B1).", "Measured: density 4.34 g/cm³ (NaCl type, 298 K).", "Measured: density 4.2 g/cm³."], "ground_state": {"method": "r²SCAN", "program": "dft", "energy_above_hull_meV_per_atom": 0, "magnetic_order": "none"}, "notes_on_the_results": {"notes": ["The remaining notes are on the crystal's structure and ground state.", "In r²SCAN, a gap as narrow as this crystal's is often half the real one, or less."]}, "run_times": {"this_property": ["r²SCAN relaxation in a fixed cell for the elastic constants, 2 runs (2 atoms, 26×26×26 k-mesh, 1 step): 9 to 11 s each on 16 vCPUs."]}}